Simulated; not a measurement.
{"formula": "NbV2Al", "space_group": "Fm-3m", "property": "orbital make-up of the electronic states", "method": {"name": "r²SCAN, with Löwdin's projections of the states", "program": "our DFT code", "known_error": "In our tests on 61 crystals, our DFT code and VASP agreed within 0.05 eV on a centre and 1 point on a share nine times in ten, but another choice of orbitals often changes a share by 10 to 60% of itself, and typically moves a centre by 0.1 eV, or by 0.3 for an early metal's d and 0.7 for a metal's p."}, "notes": ["Our DFT code projects the states on free atoms' orbitals, made orthogonal by Löwdin's method, and our own script averages over energy, so counts and shares are approximate.", "A shell's centre is the mean energy of the middle 80% of its filled states, over all its element's atoms, and its marks are the means around their 10% and 90% points. Its count includes its share of the bonds, so a formally empty shell has one too.", "Energies are from the valence-band top, and states are counted down to −17 eV. A shell may have gaps between its marks, so its centre is a mean and needn't be a level. Weight in a distant band can pull a mark far out, and the centre too.", "The shares of the highest filled and the lowest empty state are means over any states that are degenerate with them. Those within 0.3 eV can differ, since a flatter band nearby can outweigh that state.", "The rest of the states lies in shells that aren't named, such as most elements' outer s, or in no orbital, as between the atoms. Most metals' empty p shells aren't projected on, so their neighbours' counts and shares take in part of that weight.", "The remaining notes are on the crystal's structure and ground state.", "In an intermetallic compound, boride, carbide or silicide of a transition metal, the gap in r²SCAN can be too wide as well as too narrow.", "r²SCAN can choose the wrong magnetic order, or give one to a crystal that really has none."], "structure": {"cell": {"a": 6.282}, "sites": [["Nb", "4a", 0, 0, 0], ["V", "8c", 0.25, 0.25, 0.25], ["Al", "4b", 0.5, 0.5, 0.5]], "relaxed_in": "r²SCAN", "starting_structure": "a calculated one from the Alexandria database"}, "values": {"filled_shells": {"Nb 4d": {"electrons_per_atom": 4.5, "centre_eV": -1.7, "lower_mark_eV": -3.8, "upper_mark_eV": -0.6}, "V 3d": {"electrons_per_atom": 3.9, "centre_eV": -1.26, "lower_mark_eV": -3.0, "upper_mark_eV": -0.2}, "Al 3p": {"electrons_per_atom": 2.6, "centre_eV": -2.25, "lower_mark_eV": -4.1, "upper_mark_eV": -0.5}}, "shares_within_0.3_eV_of_the_valence_band_top_percent": {"V 3d": 75, "Al 3p": 9, "Nb 4d": 8, "the rest": 8}, "shares_within_0.3_eV_of_the_conduction_band_bottom_percent": {"V 3d": 50, "Nb 4d": 34, "Al 3p": 5, "the rest": 11}, "shares_of_the_highest_filled_state_percent": {"V 3d": 79, "Al 3p": 7, "Nb 4d": 4, "the rest": 10}, "shares_of_the_lowest_empty_state_percent": {"Nb 4d": 42, "V 3d": 39, "Al 3p": 7, "the rest": 13}}, "ground_state": {"method": "r²SCAN", "program": "our DFT code", "energy_above_hull_meV_per_atom": 0, "magnetic_order": "antiferromagnetic"}, "run_times": {"this_property": ["Our DFT code, r²SCAN single point with density of states (4 atoms, 8×8×8 k-mesh, 15×15×15 k-mesh for the density of states, spin-polarised): 29 s on 4 vCPUs (AMD EPYC)."]}}